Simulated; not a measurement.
{"series": "an adatom's exchange into the top layer, as the top layers change (dopant: N; crystal: Si; face: (001)-2×1; cover: none)", "what_changes": "the top layers", "about": "These values are gathered from the members' own records, and the series may have further members that aren't given here. A pair of members is compared in the methods that have both. The methods disagree on it if two put it in opposite orders, each by more than any stated margin, and it's otherwise too close to tell if one is within that margin. Signs are counted likewise. A percentage is null where the mean size is within the margin. Agreement between methods doesn't show that they're right.", "quantities": [{"quantity": "the barrier from the lowest earlier minimum on the surface to the saddle, in eV"}, {"quantity": "the largest rise on the whole way from the reactants to the products, any desorption included, in eV"}, {"quantity": "the reaction energy, in eV", "methods_and_checks": ["Plane-wave PAW DFT on slabs in the DFT code, with no zero-point terms. A learned potential proposed the structures, r²SCAN+rVV10 converged them, and any other method is a single point on those. This sort of step hasn't been checked against measurements. Where 17 of our saddles' energies from the gas were set against experiments, mostly for small molecules on silicon and metals, r²SCAN+rVV10 was off by 0.38 eV on average (70% of their mean size), and too low in 16. On the same structures the error was 0.30 eV (55%) in rev-vdW-DF2, 0.28 eV (51%) in RPBE. RPBE has no dispersion term, so can put a state that dispersion binds, as it does a large adsorbed molecule, far too high. The methods' agreement is therefore also counted without it."], "members": [{"member": "the crystal's own", "note": "Its own record lists a doubt. In one of its states a bare dimer is flat, and the methods disagree on what that costs. The program warned of one of its states in HSE06-D3(BJ).", "r²SCAN+rVV10": -0.4, "HSE06-D3(BJ)": -0.34, "rev-vdW-DF2": -0.35, "RPBE": -0.39}, {"member": "with its top layer of As", "r²SCAN+rVV10": -1.09, "HSE06-D3(BJ)": -1.05, "rev-vdW-DF2": -1.1, "RPBE": -1.04}, {"member": "with its top layer of Ge", "note": "Its own record says why its value may be off, so it's left out here."}, {"member": "with its top layer of Sb", "r²SCAN+rVV10": -2.23, "HSE06-D3(BJ)": -2.2, "rev-vdW-DF2": -2.2, "RPBE": -2.17}], "agreement": {"margin": 0.03, "all methods but RPBE": {"on_each_member's_sign": {"agree": 3, "disagree": 0}, "on_each_pair's_order": {"agree": 3, "disagree": 0}}, "all methods": {"on_each_member's_sign": {"agree": 3, "disagree": 0}, "on_each_pair's_order": {"agree": 3, "disagree": 0}}, "HSE06-D3(BJ) against r²SCAN+rVV10": {"on_each_member's_sign": {"agree": 3, "disagree": 0}, "on_each_pair's_order": {"agree": 3, "disagree": 0}, "mean_difference": 0.0433, "mean_absolute_difference_as_percent_of_the_mean_size": 3.5, "mean_absolute_difference_in_changes_between_members_as_percent_of_their_mean_size": 1.6}, "rev-vdW-DF2 against r²SCAN+rVV10": {"on_each_member's_sign": {"agree": 3, "disagree": 0}, "on_each_pair's_order": {"agree": 3, "disagree": 0}, "mean_difference": 0.0233, "mean_absolute_difference_as_percent_of_the_mean_size": 2.4, "mean_absolute_difference_in_changes_between_members_as_percent_of_their_mean_size": 3.3}, "RPBE against r²SCAN+rVV10": {"on_each_member's_sign": {"agree": 3, "disagree": 0}, "on_each_pair's_order": {"agree": 3, "disagree": 0}, "mean_difference": 0.04, "mean_absolute_difference_as_percent_of_the_mean_size": 3.2, "mean_absolute_difference_in_changes_between_members_as_percent_of_their_mean_size": 2.7}}}]}